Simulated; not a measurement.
{"formula": "Sc3Zr3MnAs2", "space_group": "P-62m", "property": "altermagnetism and spin splitting", "method": {"name": "r²SCAN", "program": "dft", "known_error": "Its classing of a given order agreed with a second analysis for all 137 antiferromagnets in our tests, so it is as sure as the calculated order and structure."}, "notes": ["The remaining notes are on the crystal's structure and ground state.", "r²SCAN can give a metal moments that are too large, or that the real one lacks, and can choose the wrong order."], "caution": "The crystal's structure or ground state is in some doubt; see the notes after the results.", "values": {"is_altermagnet": false, "largest_spin_moment_within_a_sphere_μB": 2.73}, "structure": {"cell": {"a": 7.382, "c": 3.889}, "sites": [["Sc", "3f", 0.4102, 0, 0], ["Zr", "3g", 0.7561, 0, 0.5], ["Mn", "1a", 0, 0, 0], ["As", "2d", "1/3", "2/3", 0.5]], "relaxed_in": "r²SCAN", "starting_structure": "a calculated one from the Open Quantum Materials Database"}, "ground_state": {"method": "r²SCAN", "program": "dft", "energy_above_hull_meV_per_atom": 76, "magnetic_order": "antiferromagnetic"}, "notes_on_the_results": {"notes": ["In the calculated order, spins are parallel out to 3.89 Å, and opposed in 2/3 of the Mn–Mn pairs at 7.38 Å and in none at 7.78 Å. The real crystal's pattern can be another.", "It isn't an altermagnet, since a translation takes one spin's atoms to the other's, which makes the two spins' bands the same at every k-point. None of the orders that were searched is one.", "The remaining notes are on the crystal's structure and ground state.", "In its magnetic order, a distortion shifts atoms by up to 0.01 Å, which is averaged out in the structure that is given."]}}